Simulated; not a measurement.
{"formula": "C38H38O4", "space_group": "P-1", "property": "band gap", "method": {"name": "HSE06, without phonons or spin–orbit coupling, but for the values that name the coupling", "program": "dft", "known_error": ""}, "notes": ["Coordinates of k are in the reciprocal axes of the conventional cell."], "values": {"band_gap_eV": 3.85, "gap_type": "indirect", "valence_top_at": "zone-boundary point k = (0.5, 0, −0.5)", "conduction_bottom_at": "zone-boundary point k = (0, 0, 0.5)", "least_direct_gap_eV": 4.02, "least_direct_gap_at": "zone-boundary point k = (0, 0, 0.5)", "band_gap_with_spin_orbit_eV": 3.85}, "structure": {"cell": {"a": 8.192, "b": 9.054, "c": 10.118, "alpha": 96.92, "beta": 96.01, "gamma": 106.04}, "sites": [["C", "2i", -0.0019, 0.4384, 0.1644], ["C", "2i", -0.0004, 0.8947, 0.3886], ["C", "2i", 0.0067, 0.7127, 0.8163], ["C", "2i", 0.0773, 0.1569, 0.5028], ["C", "2i", 0.0776, 0.0527, 0.3898], ["C", "2i", 0.141, 0.2624, 0.2432], ["C", "2i", 0.1466, 0.562, 0.2076], ["C", "2i", 0.1692, 0.1097, 0.2741], ["C", "2i", 0.2925, 0.3856, 0.2839], ["C", "2i", 0.2951, 0.5368, 0.2688], ["C", "2i", 0.2908, 0.7001, 0.5983], ["C", "2i", 0.3076, 0.3439, 0.9151], ["C", "2i", 0.3576, 0.1944, 0.8953], ["C", "2i", 0.3626, 0.1599, 0.3193], ["C", "2i", 0.3581, 0.8613, 0.6127], ["C", "2i", 0.3959, 0.6071, 0.6268], ["C", "2i", 0.43, 0.3219, 0.3308], ["C", "2i", 0.4666, 0.0674, 0.3467], ["C", "2i", 0.4711, 0.7925, 0.0244], ["H", "2i", 0.0012, 0.8116, 0.3031], ["H", "2i", 0.1154, 0.5408, 0.8849], ["H", "2i", 0.1237, 0.8078, 0.8483], ["H", "2i", 0.1164, 0.0641, 0.8912], ["H", "2i", 0.1359, 0.2806, 0.5053], ["H", "2i", 0.1479, 0.6786, 0.1911], ["H", "2i", 0.1744, 0.0243, 0.0872], ["H", "2i", 0.1545, 0.6469, 0.5656], ["H", "2i", 0.1795, 0.3264, 0.8612], ["H", "2i", 0.2735, 0.9314, 0.5914], ["H", "2i", 0.306, 0.3814, 0.0215], ["H", "2i", 0.3427, 0.4819, 0.6174], ["H", "2i", 0.3621, 0.1616, 0.7877], ["H", "2i", 0.3975, 0.4369, 0.877], ["H", "2i", 0.4108, 0.6332, 0.3022], ["H", "2i", 0.3726, 0.6938, 0.0469], ["H", "2i", 0.4131, 0.9421, 0.3369], ["H", "2i", 0.4322, 0.8973, 0.0482], ["H", "2i", 0.4781, 0.7738, 0.9166], ["O", "2i", 0.1153, 0.9871, 0.1625], ["O", "2i", 0.2307, 0.0701, 0.9357]], "relaxed_in": "r²SCAN+rVV10", "starting_structure": "a measured one from the Crystallography Open Database"}, "ground_state": {"method": "r²SCAN+rVV10", "program": "dft", "energy_above_hull_meV_per_atom": 144, "band_gap_eV": 3.19, "magnetic_order": "none"}, "notes_on_the_results": {"notes": ["Spin–orbit coupling doesn't change the gap in r²SCAN on this structure, and so is taken not to change HSE06's.", "The remaining notes are on the crystal's structure and ground state.", "Its volume ends 6% smaller than in the measured structure from which it began. The calculation leaves out thermal and zero-point expansion."]}, "run_times": {"this_property": ["HSE06 single point with band energies (80 atoms, 8 k-points, bands at 4 k-points): 50 s on 32 vCPUs (Intel Xeon).", "r²SCAN single point, 2 runs (80 atoms): 13 s (18 k-points) and 34 s (60 k-points) on 16 vCPUs (Intel Xeon).", "r²SCAN single point with band energies, 3 runs (80 atoms, 18 k-points): from 7 s (bands at 15 k-points) to 20 s (bands at 66 k-points) on 16 vCPUs (AMD EPYC), summing to 38 s.", "r²SCAN+SOC single point with band energies (80 atoms, 18 k-points, with a search for the band edges over many further k-points): 48 s on 16 vCPUs (Intel Xeon).", "Together these used 62 vCPU-minutes.", "Of these, the runs added for a study of the band edges with spin–orbit coupling (methods run: r²SCAN, r²SCAN+SOC) used 35 vCPU-minutes.", "A calculation may also rest on runs that weren't added for it."]}}